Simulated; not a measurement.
{"formula": "Sc2ZrAl3", "space_group": "Imma", "property": "a calculation that gave no result", "of": {"calculation": "magnetocrystalline anisotropy", "settings": {"functional": "r2SCAN", "self-consistent": false}}, "method": {"name": "magnetocrystalline anisotropy, for the crystal as relaxed in r²SCAN", "program": "dft"}, "caution": "The crystal's structure or ground state is in some doubt; see the notes after the results.", "structure": {"cell": {"a": 4.289, "b": 8.373, "c": 12.882}, "sites": [["Sc", "4e", 0, 0.25, 0.1662], ["Sc", "4e", 0, 0.25, 0.4991], ["Zr", "4e", 0, 0.25, 0.8348], ["Al", "4a", 0, 0, 0], ["Al", "8h", 0, 0.0023, 0.6676]], "relaxed_in": "r²SCAN", "starting_structure": "a calculated one from the Alexandria database"}, "ground_state": {"method": "r²SCAN", "program": "dft", "energy_above_hull_meV_per_atom": 32, "magnetic_order": "ferromagnetic", "kind_of_order_is_decided_in_this_method": false}, "notes_on_the_results": {"notes": ["The anisotropy is not settled, since the spins' response to spin–orbit coupling could not be solved.", "The remaining notes are on the crystal's structure and ground state.", "The magnetic order is undecided, since the lowest states are too close to rank with confidence. DFT often gives a metal weak moments that the real one lacks, so this one's may not be real."]}, "run_times": {"this_calculation": ["r²SCAN single point with force-theorem magnetic anisotropy, stopped by an error (12 atoms, 189 k-points, spin-polarised): 31 s on 16 vCPUs (AMD EPYC)."]}}